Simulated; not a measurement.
{"formula": "Y2Ni2Zn3", "space_group": "C2/m", "property": "plasma frequency and Fermi velocity", "method": {"name": "r²SCAN", "program": "The DFT code and BoltzTraP2 26.3.1", "known_error": "In our tests on 28 metals, its plasma frequencies missed the measured ones by 13% in the median and were mostly too high, most of all in the magnets Fe and FeSn, at 1.7 and 2.6 times the measured."}, "notes": ["BoltzTraP2 interpolated the bands from 468 irreducible k-points. The sums over the Fermi surface are at 300 K, without spin–orbit coupling. The plasma frequency is Drude's, unscreened. All electrons are taken to have one mean free path λ, which isn't calculated. Correlations that make electrons heavier are left out."], "structure": {"cell": {"a": 9.502, "b": 4.003, "c": 6.901, "beta": 114.17}, "sites": [["Y", "4i", 0.3587, 0, 0.2307], ["Ni", "4i", 0.3659, 0, 0.8059], ["Zn", "2a", 0, 0, 0], ["Zn", "4i", 0.1397, 0, 0.4397]], "relaxed_in": "r²SCAN", "starting_structure": "a calculated one from the Open Quantum Materials Database"}, "values": {"plasma_frequency_eV": 3.94, "rms_fermi_velocity_1e5_m_per_s": 4.54, "resistivity_times_mean_free_path_1e-16_ohm_m2": 15.5, "lowest_plasma_frequency_eV": 3.04, "highest_plasma_frequency_eV": 4.74, "resistivity_times_mean_free_path_along_best_axis_1e-16_ohm_m2": 11.4, "resistivity_times_mean_free_path_along_worst_axis_1e-16_ohm_m2": 23.4}, "ground_state": {"method": "r²SCAN", "program": "dft", "energy_above_hull_meV_per_atom": 1, "magnetic_order": "none"}, "notes_on_the_results": {"notes": ["The plasma frequency is 4.74 eV along b, 3.84 at 15° from c and 3.04 at 15° from the normal to the bc plane, with a root mean square of 3.94. On their own k-mesh, these sums have 0.49 states per eV and atom at the Fermi level.", "The resistivity times λ is 11.4 × 10⁻¹⁶ Ω m² along b, 15.7 at 14° from c and 23.4 at 14° from the normal to the bc plane, with a harmonic mean of 15.5."]}, "run_times": {"this_property": ["r²SCAN single point with band energies, 3 runs (7 atoms, 400 k-points): from 11 s (bands at 320 k-points) to 17 s (bands at 468 k-points) on 16 vCPUs (AMD EPYC), summing to 40 s.", "BoltzTraP2, band interpolation and Boltzmann transport, 2 runs (7 atoms, 6 bands): 5 s (202 irreducible k-points) and 6 s (468 irreducible k-points) on 4 vCPUs (AMD EPYC).", "Together these used 11 vCPU-minutes."]}}